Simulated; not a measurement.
{"material": "amorphous Si₄₇Y₃₁Al₂₂ oxide", "family": "silicate glasses and oxynitrides", "design": {"base": "Si", "second": "Al", "second_percent": 22, "third": "Y", "third_percent": 31, "fourth": null, "fourth_percent": 0, "nitrogen": 0}, "nominal_atomic_percent": {"Al": 8.04, "O": 63.44, "Si": 17.18, "Y": 11.33}, "method": "One cell of this glass, which learned potentials quenched from the melt and DFT then relaxed. One cell's values scatter about the glass's. Springs kept the hot anions from pairing. So fast a quench leaves more disorder than a real glass has, and the composition may really crystallise or unmix. VASP then calculated the cells in r²SCAN+rVV10 at one k-point, without spin. A cell counts as relaxed if no force is over 0.15 eV/Å. A learned potential proposes how the ions follow a strain or a field, and directions in which it slides are pinned. That can leave one cell's modulus a fifth too high. The moduli are Voigt's averages, an upper bound. Neighbours are counted within 1.32 times the cation's usual distance to its three nearest anions, and their means are over the cations. The mean bond length averages each kind of bond's median. The formation energy is from the elements' crystals and molecules, whose runs had their own cutoff and k-meshes, with no correction. The electrons' responses are plain r²SCAN's. The spectrum is of independent electrons on a finer mesh, with the empty bands raised by HSE06's shift. Tauc's line is fitted where α is 30,000 to 200,000 per cm, and no gap is given where it ends well below the cells' lowest transitions. The index is at 633 nm, from ε∞ in a finite field, with that spectrum's dispersion.", "check_against_measurements": {"summary": "Against measurements on dense films and bulk glasses of oxides and oxynitrides, this method's mean error, and its root-mean-square error in a change, were: density 1% low and 5% (45 cases); Young's modulus 18% low and 21% (29 cases); index 1% high and 3% (34 cases); dielectric constant κ 3% low and 37% (76 cases); Tauc gap 13% low and 23% (31 cases, and 1 with no value). Over amorphous materials of all sorts, they were 1% high and 2% for 50 bond lengths, and 1% high and 13% for 53 coordination numbers. No formation energy or thermal conductivity was compared.", "properties": {"density": {"bar": "met", "least_change_taken_as_resolved": "12%"}, "Young's modulus": {"bar": "missed, with an error in a change of 21% (23% among films), against a bar of 11% and 64% for predicting no change", "least_change_taken_as_resolved": "26%"}, "refractive index": {"bar": "missed, with an error in a change of 4.1% among films, against a bar of 3.5% and 19% for predicting no change", "least_change_taken_as_resolved": "7%"}, "dielectric constant κ": {"bar": "missed, with an error in a change of 37% (45% among films), against a bar of 15% and 90% for predicting no change", "least_change_taken_as_resolved": "45%"}, "Tauc gap": {"bar": "missed, with an error in a change of 23%, against a bar of 9% and 39% for predicting no change", "least_change_taken_as_resolved": "26%"}, "mean bond length": {"bar": "missed, with an error in a change of 2.7% among films, against a bar of 2% and 22% for predicting no change", "least_change_taken_as_resolved": "4%"}, "mean coordination number": {"bar": "missed, with an error in a change of 13% (15% among films), against a bar of 10% and 69% for predicting no change", "least_change_taken_as_resolved": "17%"}}}, "atoms_in_the_cell": {"Al": 8, "O": 64, "Si": 17, "Y": 12}, "density_g_per_cm3": 3.503, "youngs_modulus_gpa": 90.559, "mean_coordination": 5.054, "mean_bond_length_angstrom": 1.976, "formation_energy_ev_per_atom": -3.301, "static_dielectric_constant": 9.516, "refractive_index": 1.694, "tauc_gap_ev": 6.46, "bulk_modulus_gpa": 68.667, "shear_modulus_gpa": 35.369, "electronic_dielectric_constant": 2.82, "hse06_gap_between_levels_at_gamma_ev": 6.014, "failures": [], "structure_from_the_learned_potential": {"cubic_cell_side_angstrom": 10.988, "positions_angstrom": {"Al": [[0.656, 5.611, 10.878], [7.217, 9.915, 7.697], [7.689, 7.715, 9.928], [6.922, 1.695, 6.903], [10.944, 2.48, 1.038], [5.215, 9.21, 9.918], [0.99, 10.734, 10.606], [8.423, 4.406, 6.138]], "O": [[0.148, 9.377, 7.356], [0.213, 0.045, 2.872], [1.85, 4.35, 6.546], [1.792, 10.544, 9.072], [4.211, 2.162, 3.964], [5.644, 10.975, 10.646], [2.46, 8.136, 8.083], [0.3, 9.262, 0.088], [2.432, 10.363, 6.606], [10.922, 1.191, 10.755], [0.003, 6.743, 1.08], [6.224, 3.541, 3.136], [7.988, 0.497, 7.668], [7.231, 5.794, 5.953], [6.593, 1.969, 5.212], [4.017, 9.357, 0.215], [8.204, 6.144, 2.42], [9.623, 5.224, 7.151], [2.417, 2.071, 6.15], [4.911, 4.106, 5.409], [5.456, 2.116, 7.871], [8.391, 8.879, 6.893], [9.67, 8.603, 2.134], [4.475, 9.54, 8.323], [7.896, 6.779, 8.458], [4.521, 4.169, 9.88], [9.573, 7.701, 5.038], [8.974, 3.972, 9.531], [0.309, 1.412, 7.282], [6.517, 4.763, 0.809], [9.79, 2.574, 2.366], [10.859, 5.962, 9.282], [7.463, 9.331, 4.385], [4.666, 7.405, 9.491], [8.049, 3.044, 7.215], [0.262, 2.372, 4.6], [5.481, 6.412, 2.443], [2.595, 0.262, 3.622], [3.479, 1.126, 10.321], [6.918, 9.165, 9.294], [0.464, 3.894, 0.201], [5.616, 7.502, 7.155], [3.54, 6.263, 7.076], [2.849, 5.73, 4.634], [2.373, 5.584, 10.821], [6.068, 10.35, 6.407], [4.97, 8.386, 4.778], [6.096, 2.344, 0.676], [2.509, 2.727, 8.546], [9.672, 10.395, 4.98], [9.069, 4.056, 4.562], [2.17, 10.829, 0.994], [7.65, 0.226, 1.417], [0.32, 4.598, 3.395], [6.084, 5.013, 8.099], [0.131, 3.483, 8.29], [0.912, 6.848, 6.155], [1.571, 2.157, 1.934], [6.697, 7.195, 0.296], [4.381, 0.706, 1.801], [9.256, 7.955, 10.47], [5.334, 10.782, 3.973], [7.784, 1.55, 10.068], [4.089, 3.931, 1.564]], "Si": [[1.359, 2.745, 7.34], [5.906, 9.644, 4.959], [6.866, 6.233, 1.612], [10.094, 4.69, 8.622], [5.651, 3.58, 1.623], [10.288, 8.193, 0.675], [5.576, 2.945, 4.51], [3.949, 10.972, 0.4], [1.597, 0.563, 2.33], [6.719, 6.325, 7.432], [2.189, 5.951, 6.13], [1.681, 9.525, 7.787], [4.109, 7.83, 7.989], [8.803, 9.081, 5.339], [6.863, 0.922, 0.243], [4.17, 0.646, 3.374], [10.272, 3.355, 3.733]], "Y": [[2.221, 3.512, 4.327], [6.753, 3.533, 9.594], [5.067, 6.312, 4.619], [2.728, 3.222, 10.818], [9.091, 10.601, 2.799], [0.733, 0.287, 5.473], [4.358, 6.038, 0.165], [10.198, 7.422, 7.387], [4.154, 4.037, 7.638], [9.562, 1.752, 8.725], [10.081, 6.517, 3.257], [3.645, 0.674, 8.04]]}}, "structure_relaxed_by_dft": {"cubic_cell_side_angstrom": 10.968, "positions_angstrom": {"Al": [[0.664, 5.641, 10.862], [7.213, 9.894, 7.696], [7.687, 7.708, 9.918], [6.921, 1.676, 6.9], [10.922, 2.509, 1.048], [5.189, 9.18, 9.886], [1.043, 10.763, 10.578], [8.396, 4.379, 6.156]], "O": [[0.14, 9.352, 7.292], [0.226, 0.01, 2.897], [1.826, 4.332, 6.525], [1.78, 10.52, 9.024], [4.239, 2.183, 3.962], [5.599, 0.003, 10.582], [2.429, 8.095, 8.048], [0.288, 9.323, 0.069], [2.43, 10.335, 6.57], [10.951, 1.233, 10.741], [0.042, 6.8, 1.075], [6.26, 3.505, 3.111], [7.992, 0.488, 7.668], [7.254, 5.795, 5.957], [6.633, 1.933, 5.197], [4.017, 9.324, 0.23], [8.248, 6.125, 2.396], [9.63, 5.182, 7.137], [2.424, 2.065, 6.119], [5.008, 4.102, 5.426], [5.451, 2.109, 7.849], [8.364, 8.852, 6.878], [9.653, 8.654, 2.126], [4.435, 9.503, 8.298], [7.903, 6.768, 8.454], [4.521, 4.158, 9.864], [9.552, 7.71, 5.007], [8.977, 3.966, 9.542], [0.301, 1.431, 7.251], [6.511, 4.764, 0.813], [9.744, 2.505, 2.365], [10.85, 5.969, 9.268], [7.381, 9.263, 4.397], [4.642, 7.375, 9.463], [8.003, 3.047, 7.263], [0.242, 2.343, 4.584], [5.514, 6.403, 2.477], [2.596, 0.305, 3.64], [3.412, 1.108, 10.312], [6.895, 9.143, 9.279], [0.463, 3.938, 0.252], [5.61, 7.483, 7.133], [3.531, 6.258, 7.007], [2.858, 5.639, 4.584], [2.381, 5.585, 10.783], [6.046, 10.329, 6.428], [4.867, 8.374, 4.815], [6.065, 2.345, 0.647], [2.533, 2.721, 8.513], [9.583, 10.408, 4.96], [8.984, 3.928, 4.594], [2.182, 10.794, 1.028], [7.544, 0.2, 1.442], [0.25, 4.568, 3.38], [6.07, 5.023, 8.098], [0.169, 3.479, 8.317], [0.893, 6.811, 6.05], [1.554, 2.162, 1.962], [6.699, 7.196, 0.309], [4.398, 0.697, 1.804], [9.249, 7.976, 10.453], [5.299, 10.764, 4.01], [7.792, 1.53, 10.073], [4.079, 3.931, 1.577]], "Si": [[1.368, 2.753, 7.313], [5.846, 9.608, 4.985], [6.885, 6.226, 1.621], [10.097, 4.679, 8.625], [5.646, 3.576, 1.614], [10.28, 8.242, 0.672], [5.627, 2.937, 4.503], [3.937, 10.947, 0.406], [1.593, 0.562, 2.349], [6.721, 6.323, 7.427], [2.175, 5.908, 6.065], [1.672, 9.496, 7.747], [4.086, 7.798, 7.955], [8.745, 9.07, 5.316], [6.823, 0.915, 0.236], [4.173, 0.664, 3.376], [10.202, 3.314, 3.737]], "Y": [[2.193, 3.449, 4.266], [6.764, 3.524, 9.56], [5.062, 6.3, 4.641], [2.728, 3.236, 10.782], [9.066, 10.666, 2.782], [0.701, 0.268, 5.455], [4.359, 6.043, 0.181], [10.171, 7.391, 7.317], [4.167, 4.034, 7.618], [9.57, 1.735, 8.732], [10.122, 6.558, 3.236], [3.644, 0.673, 8.003]]}}, "run_times": ["melt and quench on the learned potential PET-MAD-S 1.6 (with VASP's single points, to correct its pressure), 6 runs (96 to 104 atoms): 6,535 to 7,259 s each on 4 vCPUs (AMD EPYC).", "r²SCAN+rVV10 relaxation in VASP, 6 runs (96 to 104 atoms): 209 to 624 s each on 16 vCPUs (Intel Xeon).", "r²SCAN response to a field in VASP, 4 runs (96 to 104 atoms): 952 to 1,235 s each on 16 vCPUs (AMD EPYC, Intel Xeon).", "r²SCAN+rVV10 force constants in VASP, 4 runs (96 to 104 atoms): 425 to 654 s each on 16 vCPUs (AMD EPYC, Intel Xeon).", "r²SCAN+rVV10 elastic constants in VASP, 6 runs (96 to 104 atoms): 608 to 1,483 s each on 16 vCPUs (AMD EPYC, Intel Xeon).", "HSE06 levels in VASP, 4 runs (96 to 104 atoms): 157 to 286 s each on 16 vCPUs (AMD EPYC, Intel Xeon).", "r²SCAN optical spectrum in VASP, 4 runs (96 to 104 atoms): 410 to 914 s each on 16 vCPUs (AMD EPYC, Intel Xeon)."]}